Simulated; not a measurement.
{"formula": "Ag7Zn2Ga2", "space_group": "Imm2", "property": "optical response and colour of a metal", "method": {"name": "r²SCAN", "program": "dft", "known_error": "In our tests on 21 metals, its reflectance near 633 nm missed the measured one by 4 percentage points in the median, but by 19 to 28 in copper, TiN and AuAl₂, and in an earlier test by 38 in VN."}, "notes": ["The spectrum is that of independent particles, without local fields or spin–orbit coupling. The free electrons' damping isn't calculated, but taken as 0.1 eV. The transitions between bands are smeared by 0.1 eV, and their lifetimes, which would smooth peaks and dips, are left out.", "A reflectance is a flat surface's at normal incidence, and the colour is that of its mirror reflection in daylight. They and ε are means over polarisations. The film is free-standing and has that mean ε, and the sunlight is AM1.5G. The sphere is far smaller than the wavelength, and a value for a range is a mean over photon energy.", "r²SCAN puts the filled d bands of Ag too high, so any transitions from them begin too low, in a true metal by some tenths of an eV.", "The lowest plasmon is taken as the first energy at which ε₁ rises through zero with an ε₂ under 2, or under 5 if that zero is sharp."], "values": {"unscreened_plasma_energy_of_free_electrons_eV": 6.77, "least_unscreened_plasma_energy_over_polarisations_eV": 6.31, "polarisation_of_plasmon_and_onset": "along a", "lowest_plasmon_eV": null, "interband_onset_eV": null, "reflectance_percent": {"450 nm": 64, "550 nm": 69, "633 nm": 78, "650 nm": 79}, "permittivity_at_633_nm": {"ε1": -16, "ε2": 12}, "interband_ε2": {"0.5 eV": 90, "0.75 eV": 58, "1 eV": 43, "1.25 eV": 32, "1.5 eV": 20, "2 eV": 11, "3 eV": 8.7, "5 eV": 3.1}, "plasmonic_quality_−ε1/ε2_at_633_nm": 1.4, "colour_CIELAB": {"L*": 87, "a*": 3, "b*": 5, "C*": 6}, "sunlight_absorbed_by_an_opaque_piece_percent": 23, "daylight_through_a_10_nm_film_percent": 30, "width_of_hyperbolic_range_eV": 0.0, "absorption_of_a_small_sphere_in_water_um2_per_um3": {"400 to 700 nm": 18, "700 to 1350 nm": 2.3}, "mean_interband_ε2_from_800_to_2500_nm": 45}, "structure": {"cell": {"a": 4.401, "b": 11.564, "c": 7.21}, "sites": [["Ag", "2a", 0, 0, 0], ["Ag", "4d", 0, 0.1383, 0.3248], ["Ag", "4d", 0, 0.3444, 0.5432], ["Ag", "4d", 0, 0.3629, 0.1318], ["Zn", "2a", 0, 0, 0.6255], ["Zn", "2b", 0, 0.5, 0.8254], ["Ga", "4d", 0, 0.2065, 0.8365]], "relaxed_in": "r²SCAN", "starting_structure": "a calculated one from the Alexandria database"}, "ground_state": {"method": "r²SCAN", "program": "dft", "energy_above_hull_meV_per_atom": 52, "magnetic_order": "none"}, "notes_on_the_results": {"notes": ["The free electrons' plasma energy is 6.77 eV (7.6 along a, 6.3 along b and 6.4 along c). The plasmon is given for light polarised along a, where the crystal conducts best. That polarisation's ε₁ first rises through zero at 9.29 eV, but with an ε₂ of 2.1 that is too damped to count as a plasmon. With such a loss a zero counts only if its width is under a fifth of its energy, and this one's width is more than that energy. That polarisation has no plasmon up to 22 eV.", "For light polarised along a, the ε₂ of the transitions between bands is already over 1 at 0.3 eV, the lowest energy that is looked at, so no onset is given.", "At 633 nm, by axis, ε is −15 + 7.2i along a, −19 + 11i along b and −15 + 17i along c. Depending on the polarisation, it reflects 81% along a, 80% along b and 71% along c, a contrast of 10 points.", "Between 0.5 and 5 eV, a small sphere of it in water absorbs with its most prominent peak at 4.80 eV, where its cross-section for each volume is 143 μm² per μm³ and ε is −2.7 + 3.3i for the polarisation that absorbs most. The sphere's plasmon needs ε₁ near −3.5 and a small ε₂."]}, "run_times": {"this_property": ["r²SCAN single point with independent-particle optics (11 atoms, 320 k-points, 80-point k-mesh for the optics, 149 bands, k·p interpolation between the k-points): 1.8 min on 4 vCPUs (AMD EPYC)."]}}